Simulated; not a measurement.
{"formula": "YbPdIn4", "space_group": "Cmcm", "property": "plasma frequency and Fermi velocity", "method": {"name": "r²SCAN", "program": "The DFT code and BoltzTraP2 26.3.1", "known_error": "In our tests on 28 metals, its plasma frequencies missed the measured ones by 13% in the median and were mostly too high, most of all in the magnets Fe and FeSn, at 1.7 and 2.6 times the measured."}, "notes": ["BoltzTraP2 interpolated the bands from 914 irreducible k-points. The sums over the Fermi surface are at 300 K, without spin–orbit coupling. The plasma frequency is Drude's, unscreened. All electrons are taken to have one mean free path λ, which isn't calculated. Correlations that make electrons heavier are left out.", "The remaining notes are on the crystal's structure and ground state.", "r²SCAN binds trivalent Yb too weakly, by about 0.6 eV for each Yb atom beyond its usual error, and divalent YbCl₂ by 0.4, in our tests against measurement. It also puts Yb's filled 4f levels too high, which narrows the gap of a compound of divalent Yb or closes it."], "caution": "The crystal's structure or ground state is in some doubt; see the notes after the results.", "structure": {"cell": {"a": 4.457, "b": 16.628, "c": 7.51}, "sites": [["Yb", "4c", 0, 0.3729, 0.25], ["Pd", "4c", 0, 0.7265, 0.25], ["In", "4a", 0, 0, 0], ["In", "4c", 0, 0.5647, 0.25], ["In", "8f", 0, 0.1821, 0.0481]], "relaxed_in": "r²SCAN", "starting_structure": "a calculated one from the Materials Project"}, "values": {"plasma_frequency_eV": 4.46, "rms_fermi_velocity_1e5_m_per_s": 6.32, "resistivity_times_mean_free_path_1e-16_ohm_m2": 16.5, "lowest_plasma_frequency_eV": 3.61, "highest_plasma_frequency_eV": 5.21, "resistivity_times_mean_free_path_along_best_axis_1e-16_ohm_m2": 12.5, "resistivity_times_mean_free_path_along_worst_axis_1e-16_ohm_m2": 23.2}, "ground_state": {"method": "r²SCAN", "program": "dft", "energy_above_hull_meV_per_atom": 16, "magnetic_order": "none"}, "notes_on_the_results": {"notes": ["The plasma frequency is 5.21 eV along a, 4.41 along c and 3.61 along b, with a root mean square of 4.46. On their own k-mesh, these sums have 0.44 states per eV and atom at the Fermi level.", "The resistivity times λ is 12.5 × 10⁻¹⁶ Ω m² along a, 16.9 along c and 23.2 along b, with a harmonic mean of 16.5.", "The remaining notes are on the crystal's structure and ground state.", "Spin–orbit coupling takes the ground state's density of states at the Fermi level from 0.46 to 0.81 per eV per atom. So large a change may come from a sharp peak, and is then unreliable."]}, "run_times": {"this_property": ["r²SCAN single point with band energies, 7 runs (12 atoms, 162 k-points): from 21 s (bands at 64 k-points) to 86 s (bands at 914 k-points) on 16 vCPUs (AMD EPYC), summing to 5.2 min.", "BoltzTraP2, band interpolation and Boltzmann transport, 4 runs (12 atoms, 19 bands): from 11 s (64 irreducible k-points) to 19 s (914 irreducible k-points) on 4 vCPUs (AMD EPYC), summing to 58 s.", "Together these used 88 vCPU-minutes."]}}